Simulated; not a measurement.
{"material": "amorphous Hf₀.₇B₀.₃O₁.₈₅ on monolayer WSe₂", "family": "amorphous insulators on monolayer channels", "design": {"channel": "WSe2", "host": "Hf", "guest": "B", "share": 0.3, "nitrogen": 0}, "what": "one periodic stack of amorphous Hf₀.₇B₀.₃O₁.₈₅ and monolayer WSe₂, with two interfaces", "formula": "Hf32W12B14H8O89Se24", "method": "A stack is periodic, with one perfect trigonal prismatic sheet of 12 formula units between the two faces of a film of the insulator. The film was melted and quenched alone by the learned potential PET-MAD, with every mass set to 25 u, and four hydrogens on each face, which extra anions balance (two H₂O in an oxide). Restraints kept it within 21 Å, the anions apart, and each hydrogen on an anion near its face. That potential, with D3's dispersion, laid the sheet on the film and set the stack's height. Then r²SCAN+rVV10 relaxed its atoms for up to about eight steps at Γ, and r²SCAN at one other k-point lined up the sheet and the film's middle by the potentials at their atoms. The insulator's edges are medians over 6 cells of the glass alone, which PET-MAD quenched and r²SCAN relaxed. They are from PBE0 with 1/ε∞ of exact exchange, in one snapshot of PET-MAD's zero-point and 300 K vibrations. The sheet is cut from the 2H crystal, as r²SCAN+rVV10 relaxes that. Its edges are the free sheet's in HSE06, each moved as spin–orbit coupling moves r²SCAN's. The code is our DFT code, but for the crystal, the spin–orbit shifts and the glass's ε∞, which are VASP's.", "check_against_measurements": {"summary": "This method failed its check, against 20 barriers for holes by photoemission on MoS₂ and WS₂ of one or more layers. A change of insulator was 1.31 eV off (root mean square), where 0.5 was allowed and predicting no change gives 1.28. The values were 1.0 eV off, and the worst, one each of TiO₂ and ZnO, 2.5 eV. Three changes of channel on silica were 0.95 eV off, against 0.57. Six conduction edges by internal photoemission were from 0.4 eV too low to 1.4 eV too high. These figures are from before hydrogen was tethered to the anions in the melt. The channel's gap, which the barrier for electrons subtracts, is unchecked, as are the density, the permittivity and the bonds.", "properties": {}}, "caveats": ["The barriers rest on the dipoles of the film's faces, which the potential and the assumed amount of hydrogen set, and the standard errors leave that out. The potential feels no long-range field, and nothing keeps a film unpolarised. So a stack's barriers are for the film's middle, between faces whose own can differ by 2 eV. An insulator that is grown on a sheet may meet it quite differently, and its screening of the sheet's gap isn't included.", "A stack has a gap if r²SCAN gives it over 0.3 eV at its one k-point. The others are averaged in, and the mean is unsound if they are the majority.", "By our own rule, a cell is partly crystallised if its cations' strongest Bragg peak is over half a perfect crystal's. Glassy ones have 0.15 to 0.4 of it, and some lie between.", "The hybrid's gaps of these glasses can miss those of real films by about 2 eV either way. Silica's is 9.9 eV against a measured 8.9 (Afanas'ev and Stesmans, 2000).", "The quick quench leaves defects in some films, such as molecules of water, or silicon with under four anions."], "this_stack": {"electron_barrier_ev": 1.118, "hole_barrier_ev": 3.936, "r2scan_gap_at_one_k_point_ev": 2.291}, "mean_of_all_stacks": {"electron_barrier_ev": 1.556, "hole_barrier_ev": 3.497, "percent_with_a_gap": 100.0}, "partly_crystallised": false, "strongest_bragg_peak_of_the_cations": 0.179, "closest_pair_across_without_hydrogen": {"atoms": "Se–O", "angstrom": 2.9}, "hydrogens_on_no_anion": 0, "quench_ps": 14.4, "structure_from_learned_potential": {"lattice_angstrom": [[11.424, 0.0, 0.0], [-5.712, 9.894, 0.0], [0.0, 0.0, 25.521]], "sites_fractional": [["W", 0.1691, 0.6505, 0.0632], ["Se", 0.8371, 0.3168, 0.998], ["Se", 0.8346, 0.318, 0.1287], ["W", 0.3362, 0.9843, 0.0623], ["Se", 0.0028, 0.6492, 0.9973], ["Se", 0.0008, 0.6507, 0.1267], ["W", 0.1692, 0.1504, 0.063], ["Se", 0.835, 0.8176, 0.9971], ["Se", 0.8365, 0.8165, 0.1269], ["W", 0.337, 0.4838, 0.0644], ["Se", 0.0021, 0.1509, 0.9983], ["Se", 0.0019, 0.1485, 0.1288], ["W", 0.5024, 0.8177, 0.0635], ["Se", 0.1694, 0.4813, 0.0002], ["Se", 0.1692, 0.4846, 0.129], ["W", 0.5023, 0.317, 0.0631], ["Se", 0.1698, 0.9849, 0.997], ["Se", 0.1691, 0.9831, 0.127], ["W", 0.6686, 0.6504, 0.0626], ["Se", 0.3356, 0.318, 0.9982], ["Se", 0.3359, 0.3159, 0.1289], ["W", 0.8354, 0.9837, 0.0631], ["Se", 0.5011, 0.6505, 0.9985], ["Se", 0.5044, 0.6521, 0.1288], ["W", 0.6687, 0.151, 0.0633], ["Se", 0.3358, 0.8161, 0.9979], ["Se", 0.3349, 0.818, 0.1283], ["W", 0.8345, 0.4831, 0.0625], ["Se", 0.5033, 0.1514, 0.9974], ["Se", 0.5015, 0.1501, 0.1283], ["W", 0.0025, 0.8172, 0.0617], ["Se", 0.6681, 0.4835, 0.9973], ["Se", 0.6692, 0.4845, 0.1281], ["W", 0.0015, 0.3159, 0.0642], ["Se", 0.6689, 0.9843, 0.9982], ["Se", 0.6692, 0.9845, 0.1284], ["O", 0.2525, 0.4464, 0.6882], ["B", 0.0677, 0.4967, 0.761], ["Hf", 0.1413, 0.6335, 0.3122], ["O", 0.3936, 0.6195, 0.7739], ["O", 0.8932, 0.9209, 0.4014], ["Hf", 0.3958, 0.2492, 0.5478], ["B", 0.2002, 0.1127, 0.6155], ["O", 0.6995, 0.9129, 0.7911], ["B", 0.6708, 0.5745, 0.3066], ["Hf", 0.7731, 0.7755, 0.8041], ["O", 0.786, 0.2816, 0.5292], ["O", 0.7848, 0.7056, 0.5412], ["Hf", 0.5335, 0.9675, 0.409], ["O", 0.4199, 0.7514, 0.4087], ["O", 0.3969, 0.3696, 0.7331], ["O", 0.5918, 0.44, 0.3181], ["O", 0.1303, 0.8107, 0.6368], ["O", 0.4457, 0.9263, 0.4791], ["O", 0.0825, 0.0552, 0.6432], ["O", 0.2584, 0.5956, 0.6084], ["O", 0.6509, 0.6568, 0.7448], ["O", 0.5719, 0.1915, 0.2725], ["O", 0.8369, 0.6341, 0.7856], ["O", 0.2507, 0.6413, 0.5103], ["O", 0.7704, 0.204, 0.7387], ["B", 0.9673, 0.0027, 0.359], ["O", 0.3433, 0.7295, 0.8584], ["O", 0.0127, 0.5233, 0.5936], ["O", 0.0126, 0.8631, 0.2283], ["O", 0.4142, 0.4248, 0.5839], ["O", 0.6044, 0.8986, 0.3427], ["Hf", 0.2306, 0.9875, 0.3671], ["O", 0.4544, 0.1166, 0.769], ["Hf", 0.4967, 0.7995, 0.8063], ["O", 0.0929, 0.4418, 0.2616], ["B", 0.8732, 0.6592, 0.5325], ["B", 0.0514, 0.7812, 0.2365], ["Hf", 0.4479, 0.5635, 0.7082], ["O", 0.1167, 0.8465, 0.7669], ["O", 0.0641, 0.5752, 0.8009], ["O", 0.1216, 0.4183, 0.7779], ["O", 0.9331, 0.9329, 0.493], ["O", 0.6153, 0.6569, 0.308], ["Hf", 0.7473, 0.8129, 0.6811], ["O", 0.7475, 0.9468, 0.4646], ["Hf", 0.0951, 0.4405, 0.6475], ["Hf", 0.5297, 0.2555, 0.3405], ["O", 0.7255, 0.2458, 0.3412], ["O", 0.4402, 0.0434, 0.3706], ["O", 0.8937, 0.9207, 0.7443], ["O", 0.8438, 0.2791, 0.6493], ["O", 0.8041, 0.6293, 0.2949], ["Hf", 0.8071, 0.3903, 0.5946], ["O", 0.008, 0.2003, 0.7047], ["O", 0.1744, 0.7949, 0.8769], ["B", 0.6872, 0.1987, 0.2891], ["O", 0.6166, 0.5972, 0.6539], ["Hf", 0.4165, 0.2046, 0.7096], ["O", 0.0124, 0.7393, 0.5309], ["O", 0.3876, 0.5103, 0.3899], ["Hf", 0.4748, 0.6809, 0.3418], ["O", 0.8237, 0.4381, 0.4346], ["Hf", 0.5442, 0.9323, 0.655], ["O", 0.3404, 0.2106, 0.3646], ["O", 0.1218, 0.53, 0.3886], ["B", 0.7387, 0.2067, 0.6875], ["O", 0.6069, 0.9164, 0.5859], ["O", 0.2036, 0.1185, 0.7337], ["O", 0.9204, 0.8104, 0.86], ["B", 0.3985, 0.9875, 0.5101], ["O", 0.5547, 0.6745, 0.5485], ["O", 0.5339, 0.4128, 0.498], ["O", 0.0307, 0.5, 0.7113], ["O", 0.5586, 0.318, 0.4163], ["O", 0.4796, 0.9201, 0.745], ["Hf", 0.8276, 0.163, 0.4851], ["O", 0.4643, 0.1254, 0.5178], ["B", 0.2243, 0.7104, 0.8834], ["O", 0.6114, 0.3598, 0.7104], ["Hf", 0.9352, 0.1118, 0.6273], ["O", 0.6038, 0.7176, 0.8501], ["Hf", 0.273, 0.5761, 0.4364], ["O", 0.8901, 0.7527, 0.6855], ["Hf", 0.359, 0.5508, 0.5521], ["O", 0.0746, 0.9995, 0.341], ["O", 0.9441, 0.5027, 0.3218], ["O", 0.7612, 0.0043, 0.68], ["O", 0.3509, 0.8558, 0.626], ["O", 0.3313, 0.1915, 0.6314], ["O", 0.9597, 0.2726, 0.4339], ["O", 0.2875, 0.2011, 0.4782], ["O", 0.2099, 0.2884, 0.8247], ["O", 0.7571, 0.1505, 0.2615], ["O", 0.3886, 0.5084, 0.8828], ["O", 0.0741, 0.2916, 0.6025], ["O", 0.0981, 0.7007, 0.2422], ["O", 0.5989, 0.3336, 0.5773], ["O", 0.9185, 0.0783, 0.3365], ["O", 0.324, 0.6479, 0.2994], ["B", 0.8606, 0.9339, 0.4504], ["O", 0.5091, 0.9935, 0.8294], ["Hf", 0.397, 0.3491, 0.4301], ["O", 0.0745, 0.3206, 0.8836], ["O", 0.5389, 0.7624, 0.6823], ["Hf", 0.2206, 0.495, 0.8511], ["O", 0.2697, 0.9057, 0.534], ["Hf", 0.6673, 0.3337, 0.481], ["Hf", 0.8501, 0.0877, 0.7567], ["Hf", 0.7294, 0.8692, 0.5471], ["O", 0.8042, 0.5195, 0.5304], ["O", 0.6101, 0.132, 0.6672], ["O", 0.1932, 0.8128, 0.3395], ["B", 0.479, 0.0172, 0.7771], ["Hf", 0.1155, 0.9432, 0.5062], ["Hf", 0.9067, 0.3828, 0.3831], ["B", 0.0801, 0.2419, 0.8452], ["Hf", 0.179, 0.7073, 0.5714], ["B", 0.2634, 0.888, 0.6503], ["O", 0.3102, 0.4533, 0.4837], ["O", 0.859, 0.0846, 0.5529], ["O", 0.169, 0.9325, 0.4374], ["Hf", 0.6309, 0.5313, 0.5787], ["Hf", 0.7619, 0.9952, 0.2918], ["O", 0.7824, 0.5274, 0.6321], ["O", 0.8007, 0.9046, 0.2379], ["O", 0.1516, 0.5828, 0.9024], ["Hf", 0.1904, 0.2849, 0.7447], ["Hf", 0.7437, 0.552, 0.7082], ["O", 0.6706, 0.1462, 0.4439], ["O", 0.2946, 0.9861, 0.6858], ["O", 0.9723, 0.1431, 0.8183], ["Hf", 0.0797, 0.9168, 0.7037], ["O", 0.1891, 0.0931, 0.5623], ["O", 0.8345, 0.8926, 0.6122], ["Hf", 0.0279, 0.721, 0.8208], ["H", 0.1523, 0.448, 0.2335], ["H", 0.8704, 0.8783, 0.2356], ["H", 0.841, 0.5696, 0.302], ["H", 0.0013, 0.3925, 0.2486], ["H", 0.9532, 0.869, 0.89], ["H", 0.3842, 0.4223, 0.8801], ["H", 0.4751, 0.0257, 0.857], ["H", 0.5321, 0.6294, 0.8658]]}, "structure_after_r2scan": {"lattice_angstrom": [[11.424, 0.0, 0.0], [-5.712, 9.894, 0.0], [0.0, 0.0, 25.521]], "sites_fractional": [["W", 0.1795, 0.6283, 0.0623], ["Se", 0.8483, 0.2952, 0.9965], ["Se", 0.8461, 0.2953, 0.1278], ["W", 0.3475, 0.9623, 0.0615], ["Se", 0.013, 0.6284, 0.9967], ["Se", 0.0117, 0.6279, 0.127], ["W", 0.18, 0.1285, 0.0623], ["Se", 0.847, 0.796, 0.9965], ["Se", 0.8462, 0.7944, 0.1269], ["W", 0.3485, 0.4621, 0.0631], ["Se", 0.0134, 0.1285, 0.9968], ["Se", 0.0129, 0.127, 0.1283], ["W", 0.5136, 0.7952, 0.0624], ["Se", 0.181, 0.4604, 0.9985], ["Se", 0.1806, 0.4619, 0.1279], ["W", 0.5133, 0.2946, 0.0619], ["Se", 0.1802, 0.9627, 0.9964], ["Se", 0.1815, 0.9618, 0.127], ["W", 0.6799, 0.6284, 0.0618], ["Se", 0.3464, 0.2957, 0.9969], ["Se", 0.3475, 0.2942, 0.128], ["W", 0.8466, 0.962, 0.0623], ["Se", 0.5131, 0.6286, 0.9971], ["Se", 0.5153, 0.6297, 0.1282], ["W", 0.6802, 0.1289, 0.0619], ["Se", 0.3465, 0.7942, 0.9969], ["Se", 0.3466, 0.7957, 0.1276], ["W", 0.8463, 0.4614, 0.0617], ["Se", 0.514, 0.1287, 0.9961], ["Se", 0.5135, 0.1282, 0.1274], ["W", 0.0135, 0.7955, 0.0618], ["Se", 0.6798, 0.4615, 0.9963], ["Se", 0.6799, 0.4616, 0.1273], ["W", 0.013, 0.2938, 0.0628], ["Se", 0.6799, 0.9616, 0.9966], ["Se", 0.68, 0.9626, 0.1276], ["O", 0.2489, 0.452, 0.6877], ["B", 0.0628, 0.5003, 0.7622], ["Hf", 0.1387, 0.6399, 0.312], ["O", 0.3949, 0.626, 0.7726], ["O", 0.8867, 0.9241, 0.4008], ["Hf", 0.3919, 0.2544, 0.548], ["B", 0.1956, 0.118, 0.6157], ["O", 0.6988, 0.9181, 0.7897], ["B", 0.676, 0.5874, 0.3119], ["Hf", 0.7715, 0.781, 0.8038], ["O", 0.7834, 0.2882, 0.5289], ["O", 0.7796, 0.7109, 0.5404], ["Hf", 0.5289, 0.9733, 0.4091], ["O", 0.4181, 0.7566, 0.4105], ["O", 0.3936, 0.3752, 0.7322], ["O", 0.5996, 0.4504, 0.3197], ["O", 0.1266, 0.8135, 0.6374], ["O", 0.4375, 0.9309, 0.4786], ["O", 0.0782, 0.0583, 0.6436], ["O", 0.254, 0.6014, 0.6091], ["O", 0.6488, 0.6623, 0.7441], ["O", 0.5691, 0.1982, 0.2733], ["O", 0.8344, 0.6406, 0.7848], ["O", 0.2466, 0.646, 0.5107], ["O", 0.7678, 0.209, 0.7381], ["B", 0.9626, 0.0069, 0.3587], ["O", 0.3411, 0.7288, 0.8575], ["O", 0.0082, 0.5274, 0.5937], ["O", 0.0081, 0.8733, 0.2296], ["O", 0.4102, 0.43, 0.5844], ["O", 0.6004, 0.9066, 0.3434], ["Hf", 0.2275, 0.9929, 0.3673], ["O", 0.4535, 0.1221, 0.7683], ["Hf", 0.4951, 0.8038, 0.8067], ["O", 0.0889, 0.4551, 0.2581], ["B", 0.8697, 0.6657, 0.5324], ["B", 0.0485, 0.793, 0.2382], ["Hf", 0.4455, 0.5686, 0.7069], ["O", 0.1123, 0.8502, 0.7675], ["O", 0.0507, 0.5756, 0.801], ["O", 0.1226, 0.4269, 0.7788], ["O", 0.9288, 0.9376, 0.4924], ["O", 0.6133, 0.663, 0.3121], ["Hf", 0.7442, 0.8181, 0.6809], ["O", 0.742, 0.9508, 0.4643], ["Hf", 0.0898, 0.4433, 0.6479], ["Hf", 0.527, 0.2638, 0.3405], ["O", 0.7229, 0.2527, 0.342], ["O", 0.437, 0.0508, 0.3711], ["O", 0.8925, 0.9274, 0.743], ["O", 0.842, 0.2848, 0.6488], ["O", 0.8123, 0.6502, 0.306], ["Hf", 0.8026, 0.3954, 0.5946], ["O", 0.0057, 0.2076, 0.7036], ["O", 0.1717, 0.7923, 0.8769], ["B", 0.6851, 0.2059, 0.2896], ["O", 0.614, 0.6028, 0.6536], ["Hf", 0.4132, 0.2092, 0.7095], ["O", 0.0081, 0.7465, 0.531], ["O", 0.384, 0.5169, 0.3908], ["Hf", 0.4722, 0.6893, 0.3429], ["O", 0.8197, 0.445, 0.4342], ["Hf", 0.5419, 0.9381, 0.6542], ["O", 0.3374, 0.2185, 0.3647], ["O", 0.119, 0.5343, 0.3888], ["B", 0.7364, 0.2129, 0.6871], ["O", 0.6045, 0.9237, 0.5851], ["O", 0.2015, 0.1245, 0.7331], ["O", 0.9159, 0.8141, 0.8601], ["B", 0.3921, 0.992, 0.5106], ["O", 0.5489, 0.6791, 0.5489], ["O", 0.5289, 0.418, 0.498], ["O", 0.0261, 0.5017, 0.712], ["O", 0.5534, 0.3219, 0.417], ["O", 0.479, 0.9257, 0.7447], ["Hf", 0.8231, 0.1678, 0.4853], ["O", 0.4591, 0.1293, 0.5193], ["B", 0.2217, 0.7082, 0.8835], ["O", 0.6074, 0.3663, 0.7088], ["Hf", 0.9322, 0.1167, 0.6265], ["O", 0.6033, 0.7243, 0.8495], ["Hf", 0.2696, 0.5809, 0.4369], ["O", 0.8867, 0.7575, 0.6848], ["Hf", 0.3531, 0.5544, 0.5528], ["O", 0.0711, 0.0045, 0.3417], ["O", 0.9414, 0.5095, 0.3227], ["O", 0.7587, 0.0101, 0.6795], ["O", 0.3484, 0.8616, 0.6258], ["O", 0.3274, 0.1949, 0.6313], ["O", 0.9554, 0.2782, 0.4348], ["O", 0.2827, 0.2035, 0.4782], ["O", 0.2125, 0.2944, 0.8238], ["O", 0.7561, 0.1587, 0.2624], ["O", 0.3941, 0.5116, 0.8821], ["O", 0.0729, 0.2966, 0.6023], ["O", 0.0963, 0.7136, 0.245], ["O", 0.5952, 0.3397, 0.5769], ["O", 0.9147, 0.0842, 0.3367], ["O", 0.3222, 0.6557, 0.3003], ["B", 0.8551, 0.9381, 0.4498], ["O", 0.5053, 0.9969, 0.8293], ["Hf", 0.3918, 0.3534, 0.4305], ["O", 0.075, 0.32, 0.8836], ["O", 0.5364, 0.7678, 0.6805], ["Hf", 0.2238, 0.4955, 0.8523], ["O", 0.2638, 0.9111, 0.5348], ["Hf", 0.6643, 0.3399, 0.4806], ["Hf", 0.8483, 0.0937, 0.7561], ["Hf", 0.7251, 0.8733, 0.5464], ["O", 0.8011, 0.526, 0.5304], ["O", 0.6084, 0.1389, 0.6662], ["O", 0.1909, 0.8169, 0.3426], ["B", 0.477, 0.0218, 0.7769], ["Hf", 0.1128, 0.9517, 0.5061], ["Hf", 0.9041, 0.3895, 0.3833], ["B", 0.082, 0.2447, 0.8446], ["Hf", 0.1743, 0.7112, 0.5716], ["B", 0.2603, 0.8925, 0.6504], ["O", 0.3052, 0.4566, 0.4844], ["O", 0.8558, 0.0897, 0.5526], ["O", 0.1672, 0.9396, 0.4379], ["Hf", 0.6269, 0.537, 0.5786], ["Hf", 0.7579, 0.0016, 0.292], ["O", 0.7791, 0.5335, 0.6315], ["O", 0.7945, 0.9069, 0.2398], ["O", 0.1523, 0.5809, 0.9027], ["Hf", 0.1878, 0.2907, 0.7443], ["Hf", 0.7432, 0.5585, 0.7084], ["O", 0.6657, 0.151, 0.4444], ["O", 0.2919, 0.9915, 0.6856], ["O", 0.9762, 0.1491, 0.8154], ["Hf", 0.0763, 0.9207, 0.7045], ["O", 0.1834, 0.1015, 0.5623], ["O", 0.8295, 0.897, 0.6116], ["Hf", 0.0245, 0.7256, 0.8222], ["H", 0.1486, 0.4618, 0.2299], ["H", 0.8662, 0.8831, 0.2357], ["H", 0.8487, 0.5889, 0.3104], ["H", 0.9976, 0.4073, 0.2446], ["H", 0.9325, 0.8541, 0.8947], ["H", 0.3954, 0.4278, 0.8826], ["H", 0.474, 0.0307, 0.8574], ["H", 0.5332, 0.6356, 0.8661]]}, "definitions": "The barrier for holes is the channel's valence edge less the insulator's, and that for electrons is the insulator's conduction edge less the channel's. By our own rule, the glass's valence edge passes over one filled level for every 20 anions, which in oxides usually puts it 0.2 to 0.7 eV under the highest, and with nitrogen can put it further. Its conduction edge passes over up to as many empty levels that are spread over fewer than ten atoms.", "run_times": ["r²SCAN and HSE06 on the channel in our DFT code, 2 runs (3 to 12 atoms): 24 to 45 s each on 16 vCPUs (AMD EPYC, Intel Xeon).", "melt, quench and vibrations of the glass with PET-MAD, 6 runs (114 atoms): 2,538 to 2,713 s each on 4 vCPUs (AMD EPYC).", "r²SCAN relaxation of the glass in our DFT code, 6 runs (114 atoms): 170 to 969 s each on 16 vCPUs (AMD EPYC, Intel Xeon).", "levels of the glass in our DFT code, once with HSE06 and twice with dielectric-dependent PBE0, 6 runs (114 atoms): 505 to 909 s each on 16 vCPUs (AMD EPYC, Intel Xeon).", "melt and quench of the film with PET-MAD, 16 runs (143 atoms): 2,099 to 2,759 s each on 4 vCPUs (AMD EPYC).", "relaxation of the sheet on the film with PET-MAD and D3, 16 runs (179 atoms): 391 to 828 s each on 4 vCPUs (AMD EPYC, Intel Xeon).", "r²SCAN+rVV10 relaxation of the stack in our DFT code, 16 runs (179 atoms): 109 to 521 s each on 16 vCPUs (AMD EPYC, Intel Xeon)."]}